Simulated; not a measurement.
{"formula": "RuGa3", "space_group": "P4_2/mnm", "property": "Seebeck coefficient against doping and temperature", "of": {"carriers": "holes"}, "method": {"name": "Boltzmann equation at a constant relaxation time, on r²SCAN's bands with spin–orbit coupling", "program": "The DFT code and BoltzTraP2 26.3.1", "known_error": "In our tests on 18 doped crystals with gaps under 1 eV in r²SCAN, it missed 76 measured coefficients by 24 μV/K in the median, and nine in ten by under 100."}, "notes": ["BoltzTraP2 interpolated the bands from 204 k-points that symmetry leaves distinct, and misses further points near the edges by about 2 meV.", "In an intermetallic compound of a transition metal, HSE06 can make the gap far too wide.", "The undoped values hang on the gap, and the coefficient above all on the assumption that electrons and holes have the same relaxation time. At 300 K they hold only for a perfect crystal, since a real one's defects can outnumber so few carriers. At 300 K the coefficient can be tens of μV/K off, since the sums count no state over 18 kT from the Fermi level.", "Each mass is that of one parabolic band with as many holes and the same conductivity or Seebeck coefficient. Those are of the holes alone, and count the undoped crystal's own among them.", "The values without an axis are for grains of all orientations side by side.", "While one sign of carrier conducts, the coefficient depends on how the relaxation time changes with energy, and not on its length. The second set of values has scattering in proportion to the density of states, which in doped crystals missed measurements by more, nearly always falling short, and sometimes had the wrong sign.", "Doping only moves the Fermi level in the static crystal's bands, which is crude at 10²¹ per cm³. Phonon drag and polarons are left out, and whether the crystal can be so doped or so heated isn't calculated.", "The remaining notes are on the crystal's structure and ground state.", "In an intermetallic compound, boride, carbide or silicide of a transition metal, the gap in r²SCAN can be too wide as well as too narrow."], "caution": "Some of these results are doubtful; see the notes after them.", "structure": {"cell": {"a": 6.461, "c": 6.727}, "sites": [["Ru", "4f", 0.1598, 0.1598, 0], ["Ga", "4c", 0, 0.5, 0], ["Ga", "8j", 0.3455, 0.3455, 0.2655]], "relaxed_in": "r²SCAN", "starting_structure": "a measured one from the Crystallography Open Database"}, "values": {"net_doping_per_cm3": [1e+18, 1e+19, 1e+20, 1e+21], "seebeck_coefficient_microvolt_per_K": {"300 K": [479, 285, 118, 47], "600 K": [509, 386, 202, 92], "900 K": [255, 350, 272, 130]}, "seebeck_coefficient_with_scattering_by_density_of_states_microvolt_per_K": {"300 K": [420, 227, 66, -15], "600 K": [470, 312, 126, -8], "900 K": [305, 315, 180, 21]}, "seebeck_coefficient_by_axis_microvolt_per_K": {"a": {"300 K": [478, 284, 116, 56], "600 K": [503, 384, 201, 107], "900 K": [249, 351, 280, 148]}, "c": {"300 K": [481, 286, 120, 37], "600 K": [515, 387, 203, 73], "900 K": [263, 349, 262, 105]}}, "conductivity_over_relaxation_time_1e18_per_ohm_m_s": {"300 K": [0.077, 0.76, 6.9, 36], "600 K": [0.074, 0.6, 5.5, 33], "900 K": [0.44, 0.67, 4.2, 29]}, "conductivity_over_relaxation_time_by_axis_1e18_per_ohm_m_s": {"a": {"300 K": [0.064, 0.63, 5.7, 27], "600 K": [0.061, 0.49, 4.5, 27], "900 K": [0.37, 0.55, 3.5, 25]}, "c": {"300 K": [0.1, 1.0, 9.2, 52], "600 K": [0.1, 0.82, 7.6, 45], "900 K": [0.59, 0.89, 5.6, 37]}}, "undoped_seebeck_coefficient_microvolt_per_K": {"300 K": 447, "600 K": 311, "900 K": 236}, "undoped_seebeck_coefficient_with_scattering_by_density_of_states_microvolt_per_K": {"300 K": 599, "600 K": 413, "900 K": 300}, "undoped_seebeck_coefficient_by_axis_microvolt_per_K": {"a": {"300 K": 441, "600 K": 292, "900 K": 229}, "c": {"300 K": 454, "600 K": 335, "900 K": 246}}, "undoped_conductivity_over_relaxation_time_1e18_per_ohm_m_s": {"300 K": 4.2e-05, "600 K": 0.035, "900 K": 0.43}, "undoped_conductivity_over_relaxation_time_by_axis_1e18_per_ohm_m_s": {"a": {"300 K": 3.5e-05, "600 K": 0.029, "900 K": 0.36}, "c": {"300 K": 5.6e-05, "600 K": 0.047, "900 K": 0.56}}, "undoped_carriers_of_each_sign_per_cm3": {"300 K": 380000000000000.0, "600 K": 4.4e+17, "900 K": 7.3e+18}, "fermi_level_below_the_valence_band_top_eV": {"300 K": [-0.08, -0.02, 0.07, 0.26], "600 K": [-0.22, -0.1, 0.03, 0.23], "900 K": [-0.25, -0.2, -0.04, 0.19]}, "conductivity_mass_in_electron_masses": {"300 K": [0.36, 0.37, 0.41, 0.79], "600 K": [0.46, 0.47, 0.51, 0.85], "900 K": [0.63, 0.64, 0.67, 0.98]}, "seebeck_mass_in_electron_masses": {"300 K": [0.89, 0.9, 0.95, 1.6], "600 K": [1.0, 1.0, 1.1, 1.6], "900 K": [1.2, 1.2, 1.3, 1.7]}, "highest_power_factor_over_relaxation_time_1e10_W_per_m_K2_s": {"300 K": 9.7, "600 K": 28, "900 K": 49}, "doping_at_that_power_factor_per_cm3": {"300 K": 7e+19, "600 K": 1e+21, "900 K": 1e+21}, "seebeck_coefficient_at_that_power_factor_microvolt_per_K": {"300 K": 137, "600 K": 92, "900 K": 130}, "with_a_coefficient_of_at_least_100_microvolt_per_K": {"highest_power_factor_over_relaxation_time_1e10_W_per_m_K2_s": {"600 K": 26}, "doping_at_that_power_factor_per_cm3": {"600 K": 7e+20}, "seebeck_coefficient_at_that_power_factor_microvolt_per_K": {"600 K": 100}}, "gap_of_these_bands_eV": 0.58}, "ground_state": {"method": "r²SCAN", "program": "dft", "energy_above_hull_meV_per_atom": 0, "magnetic_order": "none"}, "notes_on_the_results": {"notes": ["The undoped crystal's own electrons and holes change the coefficient by 10 μV/K or more up to 10¹⁸ per cm³ at 600 K and up to 10¹⁹ at 900 K, and the second set's often at heavier doping and lower temperature too. Those values hang on the gap, and on giving electrons and holes the same relaxation time. HSE06 gives these bands a gap of 0.80 eV.", "The bands have a gap of 0.58 eV, against a gap of 0.58 eV without spin–orbit coupling.", "Within 0.3 eV of their top, the valence bands have maxima at a point near k = (0.43, 0.43, 0.5) (4 valleys) and at M (one valley, shared by 2 bands, 0.28 eV lower). Here k is in the reciprocal axes of the conventional cell. Valleys with a barrier of under 15 meV between them count as one.", "The highest power factor is sought among the dopings of 10¹⁷ to 10²¹ per cm³ that give the coefficient the carriers' own sign, and leave the Fermi level within 0.5 eV of the gap. At 600 and 900 K it is still rising at one of those limits. At 600 K its coefficient is under 100 μV/K in size, so the carriers' own conduction of heat would leave a poor thermoelectric."]}, "run_times": {"this_property": ["r²SCAN+SOC single point with band energies, 4 runs (16 atoms, 5×5×5 k-mesh): from 23 s (bands at 24 k-points) to 61 s (bands at 117 k-points) on 16 vCPUs (AMD EPYC), summing to 2.6 min.", "BoltzTraP2, band interpolation and Boltzmann transport (16 atoms, 12 bands, 204 irreducible k-points): 10 s on 4 vCPUs (AMD EPYC).", "BoltzTraP2, band interpolation and search for valleys (16 atoms, 12 bands, 204 irreducible k-points): 8 s on 4 vCPUs (AMD EPYC).", "Together these used 43 vCPU-minutes."]}}